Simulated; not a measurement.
{"formula": "NiAl2O4", "space_group": "Cm", "property": "orbital make-up of the electronic states", "method": {"name": "r²SCAN+U (U = 2.4 eV on Ni), with Löwdin's projections of the states", "program": "our DFT code", "known_error": "In our tests on eleven compounds of Cr to Ni, VASP's U, which acts on other orbitals than our DFT code's, gave the d states 1 to 9 points more of the valence edge, in one made the lowest empty state another band's, and moved the d states' centre up by up to 0.4 eV and the anion's p down by up to 0.6 in the five where those were compared, while another choice of orbitals often changes a share by 10 to 60% of itself."}, "notes": ["Our DFT code projects the states on free atoms' orbitals, made orthogonal by Löwdin's method, and our own script averages over energy, so counts and shares are approximate.", "A shell's centre is the mean energy of the middle 80% of its filled states, over all its element's atoms, and its marks are the means around their 10% and 90% points. Its count includes its share of the bonds, so a formally empty shell has one too.", "What a shell has below the lowest energy that is counted, as in the 2s bands of N, O and F, is left out, so its count can be short.", "Energies are from the valence-band top, and states are counted down to −12 eV. A shell may have gaps between its marks, so its centre is a mean and needn't be a level. Weight in a distant band can pull a mark far out, and the centre too.", "The U lowers the filled states of the shell that it acts on and raises the empty ones, so these figures depend on its size.", "The shares of the highest filled and the lowest empty state are means over any states that are degenerate with them. Those within 0.3 eV can differ, since a flatter band nearby can outweigh that state.", "The rest of the states lies in shells that aren't named, such as most elements' outer s, or in no orbital, as between the atoms. Most metals' empty p shells aren't projected on, so their neighbours' counts and shares take in part of that weight.", "The remaining notes are on the crystal's structure and ground state.", "In our tests on oxides of divalent Mn or Ni, the gap in r²SCAN with a U was mostly too narrow, by up to 1.8 eV.", "r²SCAN+U can choose the wrong magnetic order, or give one to a crystal that really has none."], "caution": "The crystal's structure or ground state is in some doubt; see the notes after the results.", "values": {"filled_shells": {"Ni 3d": {"electrons_per_atom": 8.2, "centre_eV": -2.8, "lower_mark_eV": -5.8, "upper_mark_eV": -1.0}, "Al 3p": {"electrons_per_atom": 0.7, "centre_eV": -5.28, "lower_mark_eV": -7.1, "upper_mark_eV": -2.9}, "O 2p": {"electrons_per_atom": 5.2, "centre_eV": -4.06, "lower_mark_eV": -6.7, "upper_mark_eV": -1.6}}, "shares_within_0.3_eV_of_the_valence_band_top_percent": {"O 2p": 62, "Ni 3d": 34, "Al 3p": 1, "the rest": 3}, "shares_within_0.3_eV_of_the_conduction_band_bottom_percent": {"Ni 3d": 83, "O 2p": 10, "Al 3p": 2, "the rest": 5}, "shares_of_the_highest_filled_state_percent": {"O 2p": 60, "Ni 3d": 36, "Al 3p": 1, "the rest": 3}, "shares_of_the_lowest_empty_state_percent": {"Ni 3d": 85, "O 2p": 8, "Al 3p": 2, "the rest": 6}}, "structure": {"cell": {"a": 9.872, "b": 5.723, "c": 18.761, "beta": 99.86}, "sites": [["Ni", "2a", 0, 0, 0], ["Ni", "2a", 0.037, 0, 0.5935], ["Ni", "2a", 0.1226, 0, 0.8747], ["Ni", "2a", 0.247, 0, 0.7502], ["Ni", "2a", 0.5059, 0, 0.499], ["Ni", "2a", 0.6315, 0, 0.3749], ["Ni", "2a", 0.7541, 0, 0.2495], ["Ni", "2a", 0.877, 0, 0.1247], ["Al", "2a", 0.227, 0, 0.158], ["Al", "2a", 0.281, 0, 0.3403], ["Al", "2a", 0.3783, 0, 0.6217], ["Al", "2a", 0.4729, 0, 0.908], ["Al", "2a", 0.5268, 0, 0.0917], ["Al", "2a", 0.7256, 0, 0.6546], ["Al", "2a", 0.7729, 0, 0.8435], ["Al", "2a", 0.9817, 0, 0.4083], ["Al", "4b", 0.0041, 0.2502, 0.2497], ["Al", "4b", 0.2498, 0.25, 0.0002], ["Al", "4b", 0.2581, 0.2484, 0.4988], ["Al", "4b", 0.4981, 0.2521, 0.7507], ["O", "2a", 0.0518, 0, 0.6993], ["O", "2a", 0.0646, 0, 0.1916], ["O", "2a", 0.1951, 0, 0.0592], ["O", "2a", 0.2116, 0, 0.5567], ["O", "2a", 0.3126, 0, 0.4371], ["O", "2a", 0.3104, 0, 0.9416], ["O", "2a", 0.4439, 0, 0.3068], ["O", "2a", 0.4429, 0, 0.8087], ["O", "2a", 0.5551, 0, 0.6877], ["O", "2a", 0.5589, 0, 0.1897], ["O", "2a", 0.6888, 0, 0.0575], ["O", "2a", 0.7004, 0, 0.5579], ["O", "2a", 0.8047, 0, 0.9413], ["O", "2a", 0.8207, 0, 0.4432], ["O", "2a", 0.9315, 0, 0.8082], ["O", "2a", 0.9493, 0, 0.3093], ["O", "4b", 0.0736, 0.2527, 0.9411], ["O", "4b", 0.0819, 0.2468, 0.4413], ["O", "4b", 0.18, 0.2477, 0.3075], ["O", "4b", 0.1738, 0.2549, 0.8088], ["O", "4b", 0.3235, 0.239, 0.6862], ["O", "4b", 0.3279, 0.247, 0.191], ["O", "4b", 0.4256, 0.2302, 0.5613], ["O", "4b", 0.426, 0.2467, 0.058]], "relaxed_in": "r²SCAN+U (U = 2.4 eV on Ni)", "starting_structure": "a calculated one from the Materials Project"}, "ground_state": {"method": "r²SCAN+U", "program": "our DFT code", "energy_above_hull_meV_per_atom": 26, "magnetic_order": "antiferromagnetic"}, "notes_on_the_results": {"notes": ["The remaining notes are on the crystal's structure and ground state.", "The crystal lies 26 meV per atom above another structure of this formula, one from OQMD in space group P4_122.", "The electrons with a U may settle in several states, and this is the lowest that a search found in this cell."]}, "run_times": {"this_property": ["Our DFT code, r²SCAN+U single point with density of states (112 atoms, 75 k-points, 600-point k-mesh for the density of states, spin-polarised): 46 min on 32 vCPUs (AMD EPYC)."]}}